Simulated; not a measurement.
{"formula": "Hf2Ti4N3S3", "space_group": "C2/c", "property": "orbital make-up of the electronic states", "method": {"name": "r²SCAN, with Löwdin's projections of the states", "program": "our DFT code", "known_error": "In our tests on 61 crystals, our DFT code and VASP agreed within 0.05 eV on a centre and 1 point on a share nine times in ten, but another choice of orbitals often changes a share by 10 to 60% of itself, and typically moves a centre by 0.1 eV, or by 0.3 for an early metal's d and 0.7 for a metal's p."}, "notes": ["Our DFT code projects the states on free atoms' orbitals, made orthogonal by Löwdin's method, and our own script averages over energy, so counts and shares are approximate.", "A shell's centre is the mean energy of the middle 80% of its filled states, over all its element's atoms, and its marks are the means around their 10% and 90% points. Its count includes its share of the bonds, so a formally empty shell has one too.", "What a shell has below the lowest energy that is counted, as in the 2s bands of N, O and F, is left out, so its count can be short.", "Energies are from the Fermi level, and states are counted down to −12 eV. A shell may have gaps between its marks, so its centre is a mean and needn't be a level. Weight in a distant band can pull a mark far out, and the centre too.", "Densities of states are of both spins, and are converged to about 5%, except beside narrow peaks and in dips. Those at the Fermi level are averaged over about 0.1 eV, so beside a steep edge they take in its tail.", "The rest of the states lies in shells that aren't named, such as most elements' outer s, or in no orbital, as between the atoms. Most metals' empty p shells aren't projected on, so their neighbours' counts and shares take in part of that weight.", "These states are calculated without spin–orbit coupling, which would split Hf 5d."], "structure": {"cell": {"a": 9.788, "b": 5.655, "c": 11.74, "beta": 106.14}, "sites": [["Hf", "8f", 0.053, 0.086, 0.8993], ["Ti", "8f", 0.1142, 0.4251, 0.0922], ["Ti", "8f", 0.2151, 0.4119, 0.4079], ["N", "4c", 0.25, 0.25, 0], ["N", "8f", 0.0816, 0.2457, 0.5001], ["S", "4e", 0, 0.5678, 0.25], ["S", "8f", 0.174, 0.0915, 0.2496]], "relaxed_in": "r²SCAN", "starting_structure": "a calculated one from the Open Quantum Materials Database"}, "values": {"filled_shells": {"Hf 5d": {"electrons_per_atom": 2.6, "centre_eV": -4.38, "lower_mark_eV": -7.4, "upper_mark_eV": -0.8}, "Ti 3d": {"electrons_per_atom": 2.7, "centre_eV": -2.92, "lower_mark_eV": -6.5, "upper_mark_eV": -0.3}, "N 2p": {"electrons_per_atom": 4.1, "centre_eV": -5.81, "lower_mark_eV": -7.3, "upper_mark_eV": -4.7}, "S 3p": {"electrons_per_atom": 4.6, "centre_eV": -5.53, "lower_mark_eV": -7.6, "upper_mark_eV": -3.4}}, "states_at_the_fermi_level_per_eV_per_atom": 0.42, "mean_states_per_eV_per_atom_in_ranges_from_the_fermi_level": {"−1.5 to 0 eV": 0.32, "−0.3 to 0 eV": 0.43, "0 to 0.3 eV": 0.41, "0 to 1.5 eV": 0.7}, "shares_at_the_fermi_level_percent": {"Ti 3d": 73, "Hf 5d": 14, "S 3p": 5, "N 2p": 4, "the rest": 4}, "states_at_the_fermi_level_per_eV_per_atom_of_its_element": {"Hf 5d": 0.37, "Ti 3d": 0.92, "N 2p": 0.06, "S 3p": 0.088}}, "ground_state": {"method": "r²SCAN", "program": "our DFT code", "energy_above_hull_meV_per_atom": 83, "magnetic_order": "none"}, "notes_on_the_results": {"notes": ["Within 1.5 eV of the Fermi level the density of states, per eV and atom and averaged over about 0.1 eV, is highest (1.11) at +1.35 eV. Within 1.5 eV of the Fermi level it is lowest (0.18) at −0.85 eV."]}, "run_times": {"this_property": ["Our DFT code, r²SCAN single point with density of states (24 atoms, 256 k-points, 1,176-point k-mesh for the density of states): 3.1 min on 16 vCPUs (Intel Xeon)."]}}